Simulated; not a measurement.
{"formula": "ZnGa2O4", "space_group": "Fd-3m", "property": "relaxed structure and ground state", "method": {"name": "LDA", "program": "dft", "in_general": "The crystal is relaxed with density functional theory in a plane-wave PAW code, using LDA, the local density approximation, with spin. DFT starts from a learned potential's guess (PET-MAD or PET-OMat) where that lies near the starting structure, and from the starting structure too where the guess goes far. A few collinear magnetic orders are tried wherever a moment survives, and the relaxation keeps the starting symmetry unless such an order lowers it. All this is at 0 K, for perfectly ordered crystals, without zero-point energy, spin–orbit coupling, a Hubbard U or long-range dispersion forces.", "caveats": ["Its PAW files were made for PBE, and in tests two programs' LDA formation energies typically differed by 0.01 eV per atom, and by 0.02 in oxides."]}, "values": {"volume_Å3_per_atom": 10.02, "density_g_per_cm3": 6.37, "formation_energy_eV_per_atom": -2.105, "band_gap_eV": 2.76, "least_direct_gap_eV": 2.97, "magnetic_order": "none"}, "structure": {"origin_choice": 2, "cell": {"a": 8.247}, "sites": [["Zn", "8a", 0.125, 0.125, 0.125], ["Ga", "16d", 0.5, 0.5, 0.5], ["O", "32e", 0.2611, 0.2611, 0.2611]], "relaxed_in": "LDA", "starting_structure": "a calculated one from the Materials Project", "before_relaxation": {"space_group": "Fd-3m", "origin_choice": 2, "cell": {"a": 8.342}, "sites": [["Zn", "8a", 0.125, 0.125, 0.125], ["Ga", "16d", 0.5, 0.5, 0.5], ["O", "32e", 0.2615, 0.2615, 0.2615]]}}, "notes_on_the_results": {"notes": ["Relaxed ZnGa₂O₄: space group Fd-3m, 14 atoms in the primitive cell, 10.02 Å³ per atom, 6.37 g/cm³", "Neighbours: Zn has 4 O at 1.94 Å [ZnO₄ tetrahedron]. Ga has 6 O at 1.97 Å [GaO₆ octahedron, angles 85 to 95°]. O has 1 Zn at 1.94 Å and 3 Ga at 1.97 Å. The shortest Ga–Ga distance is 2.92 Å, Zn–Ga 3.42 Å and Zn–Zn 3.57 Å.", "Formation energy: −2.105 eV per atom, from hcp Zn (space group P6_3/mmc), α-Ga (space group Cmce) and O₂ molecules.", "Magnetism: no moments survive from a start with parallel spins.", "Band gap (LDA): 2.76 eV, indirect, from a point near k = (0.56, 0.56, 0) to Γ. The least direct gap is 2.97 eV, at Γ. Here k is in the reciprocal axes of the conventional cell."]}, "run_times": {"this_calculation": ["LDA single point, 2 runs (14 atoms): 2 s (7×7×7 k-mesh) and 5 s (4×4×4 k-mesh, spin-polarised) on 4 vCPUs.", "LDA relaxation (14 atoms, 4×4×4 k-mesh, 5 steps): 6 s on 4 vCPUs (AMD EPYC).", "LDA single point with band energies, 2 runs (14 atoms, 4×4×4 k-mesh): 3 s (bands at 33 k-points) and 3 s (bands at 9 k-points) on 4 vCPUs (AMD EPYC).", "Together these used 76 vCPU-seconds."]}}